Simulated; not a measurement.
{"formula": "HfAgAu", "space_group": "I4mm", "property": "magnetic ordering temperature, exchange couplings and magnons", "method": {"name": "r²SCAN linear response, with a classical Monte Carlo", "program": "The DFT code and UppASD 6.0.2"}, "notes": ["The spins are turned slightly, with all the electrons free to relax, and the energy is mapped on E = −Σ J e·e over pairs of unit vectors, so a positive J favours parallel spins.", "The Curie–Weiss temperature is much rougher than an ordering temperature, and can have the wrong sign where couplings compete.", "A coupling's neighbours are the number of such pairs that an atom of its first site has, on average.", "The values leave out spin–orbit coupling."], "caution": "Some of these results are doubtful; see the notes after them.", "values": {"curie_temperature_K": 70, "mean_field_temperature_K": 98, "curie_weiss_temperature_K": 98, "model_keeps_the_order": true, "magnon_bandwidth_meV": 274, "mean_spins_with_what_they_induce_μB": {"Hf": 0.31}, "chief_couplings": [{"pair": "Hf–Hf", "distance_Å": 3.53, "neighbours": 4, "J_meV": 4.85}, {"pair": "Hf–Hf", "distance_Å": 5.0, "neighbours": 4, "J_meV": 0.47}, {"pair": "Hf–Hf", "distance_Å": 5.07, "neighbours": 8, "J_meV": -0.43}, {"pair": "Hf–Hf", "distance_Å": 7.07, "neighbours": 4, "J_meV": 0.4}, {"pair": "Hf–Hf", "distance_Å": 7.12, "neighbours": 16, "J_meV": 0.08}, {"pair": "Hf–Hf", "distance_Å": 8.7, "neighbours": 8, "J_meV": 0.22}]}, "structure": {"cell": {"a": 3.534, "c": 8.813}, "sites": [["Hf", "2a", 0, 0, 0], ["Ag", "2a", 0, 0, 0.3274], ["Au", "2a", 0, 0, 0.6654]], "relaxed_in": "r²SCAN", "starting_structure": "a calculated one from the Open Quantum Materials Database"}, "ground_state": {"method": "r²SCAN", "program": "dft", "energy_above_hull_meV_per_atom": 75, "magnetic_order": "ferromagnetic", "kind_of_order_is_decided_in_this_method": false}, "notes_on_the_results": {"notes": ["No d or f shell in it has a moment of over 0.25 μB, so the model takes the atoms with the largest moments for its spins. Such moments needn't act as rigid spins, so its temperatures may be far off.", "In this calculation it is a metal.", "All of one atom's couplings add up to: Hf +25.3 meV. The model fades them out between 12 and 24 Å, and each sum is of the faded ones, though the chief couplings are given whole.", "In the model this order is stable against every small turn, so no spiral, canting or other order lies lower.", "Moments this small change their size as they turn, which the model leaves out, so the temperatures may be wrong by a factor of two or more.", "The magnons are from linear spin-wave theory without anisotropy, and the stiffness D of ħω = Dq² is 663 meV Å², the geometric mean of three principal values that run from 150 to 1400. That is an exchange stiffness A of 1.5 pJ/m. But the long waves depend too much on distant couplings for that to be given as a value. The higher magnons would be broadened by the electrons' spin flips. The model holds these small moments at a fixed size, so its magnons may be far off.", "The response is on a k-mesh of 1,728 points, with a smearing of 0.1 eV.", "A metal's distant couplings converge slowly. In our test on 142 metals of up to 16 atoms, by the force theorem, a k-mesh 1.5 times as fine, with the couplings faded out by 36 Å, changed the mean-field temperature by a median 1%. It changed those stiffnesses and magnon speeds that we would give as values by a median 3%, and one in ten by over 14%, and it reversed the order's stability against small turns in 9 of the metals.", "The remaining notes are on the crystal's structure and ground state.", "The magnetic order is undecided, since the lowest states are too close to rank with confidence. DFT often gives a metal weak moments that the real one lacks, so this one's may not be real."]}, "run_times": {"this_property": ["r²SCAN single point (3 atoms, 243 k-points, spin-polarised, light settings): 12 s on 4 vCPUs (Intel Xeon).", "r²SCAN single point with exchange couplings (3 atoms, 1,728 k-points, spin-polarised): 9.2 min on 4 vCPUs (Intel Xeon).", "UppASD, classical Heisenberg Monte Carlo temperature scan with the model's ground state and spin waves (1 spin and 530 couplings per cell, supercells of some thousands of spins): 6.5 min on 2 vCPUs (AMD EPYC).", "Together these used 51 vCPU-minutes."]}}